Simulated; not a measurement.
{"title": "First ligand exchange, on hydroxylated α-Al₂O₃(0001), with 15.3 bridging OH per nm²: WCl₆ binds at O–H and loses Cl as HCl", "sort": "first ligand exchange", "process": "Steps of this sort occur in a precursor's half-cycle of atomic layer deposition. These molecules and this surface are one of many combinations that were calculated for comparison, and need not be a working process.", "equation": "O–H* + WCl₆ → O–WCl₅* + HCl", "notation": "A star marks what is bound to the surface.", "surface": "hydroxylated α-Al₂O₃(0001), with 15.3 bridging OH per nm²", "molecules": ["WCl₆, tungsten hexachloride", "HCl, hydrogen chloride"], "series": [{"series": "on several surfaces: WCl₆ binds at X–H and loses Cl as HCl", "what_changes": "the surface", "here": "hydroxylated α-Al₂O₃(0001), with 15.3 bridging OH per nm²"}, {"series": "on hydroxylated α-Al₂O₃(0001), with 15.3 bridging OH per nm²: WL₆ binds at O–H and loses L as HL", "what_changes": "the ligand L", "here": "Cl"}, {"series": "on hydroxylated α-Al₂O₃(0001), with 15.3 bridging OH per nm²: a precursor of W binds at O–H and loses Cl as HCl", "what_changes": "the rest of the precursor", "here": "WCl₆"}], "method": {"slab": "The slab was cut from the bulk crystal, with 4 Al–O₃–Al layers, of which the lowest is held. Each outer Al was replaced by three H. Its back is bare and relaxed. The cell has r²SCAN+rVV10's own lattice constants. For this record DFT relaxed all but the 35 held atoms of the slab's 154 (Al₄₉H₂₁O₈₄), in a periodic cell of 12.58 by 12.58 Å at 120° (1.37 nm²) that is 25 Å high. Any DFT that went into making the slab beforehand, as for its lattice constants, was done in our DFT code, another plane-wave PAW code.", "dft": "Plane-wave PAW DFT in VASP 6.6.1, with a cutoff of 500 eV, the Γ point alone, Gaussian smearing of 0.01 eV and a dipole correction. Each gas is one molecule in a box, at the same cutoff. The PAW datasets are VASP's Al, Cl_h, H_GW, O_GW_new and W_sv_GW, whose projectors are applied in real space on slabs. Structures were converged on r²SCAN+rVV10's own forces, to 0.03 eV/Å unless a doubt says otherwise, by our optimiser, in which a learned potential only chooses the next point. Each energy is then a single point from a fresh start, with its total moment held at a whole number. Where a closed shell on a slab had orbitals that polarise easily, or a narrow gap, a start with opposed moments was tried too, and a triplet if that won, if the gap was narrow or, in r²SCAN+rVV10, if one atom had filled and empty levels close together. A molecule with a small gap was tried at other total moments. Other methods began from r²SCAN+rVV10's moments, and on a slab kept an open shell's total. The lowest state is given, and that search can miss a lower one. The values in HSE06-D3(BJ), rev-vdW-DF2 and RPBE are such single points on r²SCAN+rVV10's structures, and not those methods' own minima or saddles. RPBE has no dispersion term, so can put a state that dispersion binds, as it does a large adsorbed molecule, far too high. The values on a finer k-mesh are single points on the same structures. Short launches in RPBE start each run, seed its spins, and print the charges of r²SCAN+rVV10's orbitals, which they then hold still. Their energies and forces, of which VASP can warn, aren't used.", "search": "Paths were searched with the potential PET-MAD (PET-MAD-S 1.6, learned from r²SCAN without spin), with D3(BJ) added. From 28 choices of reacting atoms it relaxed 209 poses with the bonds half made, tried to climb from 32 of them to saddles, and drove the bonds from 20 other starts, and found 14 paths, repeats included. The choices were of these sorts: at an OH bonded to two Al, with that group's own hydrogen; at an OH bonded to two Al, with the proton of a neighbour, an OH bonded to two Al; at an OH bonded to two Al, with that group's own hydrogen, from a start that also touches an OH bonded to two Al. A second learned potential made 188 further searches for saddles and relaxed 200 poses of the adsorbed gas. The path that is given began as the second potential's proposal. 6 of the lowest paths were then tried in DFT. The record gives one that runs downhill from the gas if there is one, and otherwise the lowest, preferring those without side reactions. Each saddle has a negative curvature in DFT, and was followed down on both sides. A lower path, or another reaction altogether, may exist. Any barrier between the gas and the path's start wasn't searched for in DFT.", "zero_point_terms": "They are harmonic, from the vibrations of 15 atoms at and around the reacting bonds, with all the others held. Each is for r²SCAN+rVV10's own states, and needn't suit a method whose value is between others. DFT's are from central differences of 0.03 Å, which soften the turning of an X–H, so that a free H₂'s or HF's reads up to about 200i cm⁻¹. "}, "known_errors": ["This sort of step missed our check against measurements. Against 4 measured apparent activation energies, of silanes with silica's OH and of water with Al–CH₃, with zero-point terms added, r²SCAN+rVV10 was off by 0.27 eV on average (31% of their mean size), and too low in 2. On the same structures the error was 0.26 eV (30%) in HSE06-D3(BJ), 0.28 eV (33%) in rev-vdW-DF2, 0.48 eV (56%) in RPBE. Of 5 differences over 0.3 eV between those cases, r²SCAN+rVV10 had the right sign in 3, and was off by 0.45 eV (55%) on average. One reference was measured in supercritical CO₂, and one is our slope through two measured rates. No barrier of a metal precursor, or on a nitride, was checked. As a rough test of energies, one molecule's ligand exchanges in r²SCAN+rVV10 released this share of a whole cycle's measured heat, which includes the film's condensation: 72% for Al₂O₃. These checks, and any counts of repeated searches, are from calculations in our DFT code, another code. On our DFT code's structures for 81 cases, VASP's barriers and energies differed from that code's by a mean 0.016 eV in r²SCAN+rVV10 (1.4% of their mean size), by 0.009 eV or less in HSE06-D3(BJ) and RPBE (under 1%), and by 0.031 eV in rev-vdW-DF2 (3%). In the 38 quickest of 64 cases that were repeated whole, r²SCAN+rVV10's values differed by a median 0.013 eV (1%). But three of those searches ended with another path or site, and had values up to fourfold, or 1.5 eV, apart.", "In 97 random steps of this kind, searched with one potential, a second search with twice the tries found a path more than 0.1 eV lower, or one with no barrier, in 16, where barriers averaged 0.9 eV. Three slower ones hadn't ended, and neither search can find a mechanism that wasn't among its routes.", "In our DFT code, a finer k-mesh moved barriers and reaction energies by under 0.01 eV on average (under 1%), and by 0.17 eV at most.", "Energies are electronic ones, extrapolated to no smearing, with no zero-point, thermal or entropy terms and no spin–orbit coupling. They hold for this slab and coverage, and the slab's size wasn't varied for this case."], "doubts": ["Some of these results are doubtful; see the notes after them."], "reacting_bonds": {"site_and_mechanism": "at an OH bonded to two Al, with the proton of a neighbour, an OH bonded to two Al", "bonds_to_form": ["H144–Cl156", "W155–O128"], "bonds_to_break": ["O124–H144"], "pairs_that_the_search_drew_together": ["H151–O124"], "bonds_free_to_break_or_stay": ["W155–Cl156", "O128–H151"]}, "outcome": "One saddle was found on the path. The path's largest rise is from the path's end to the products apart.", "values": [{"quantity": "barrier, for a later part of the step", "definition": "The energy of the saddle less that of the path's start.", "eV": {"r²SCAN+rVV10": 0.24, "HSE06-D3(BJ)": 0.21, "rev-vdW-DF2": 0.25, "RPBE": 0.04, "r²SCAN+rVV10 on a finer k-mesh": 0.24}, "agreement": "The slab's 3 methods with dispersion span 0.04 eV, or 17% of r²SCAN+rVV10's value.", "zero_point_term_to_add_eV": {"r²SCAN+rVV10": -0.07}}, {"quantity": "saddle's energy from the gas, for a later part of the step", "definition": "The energy of the saddle less that of the reactants apart. It's negative where the saddle lies below the gas's level.", "eV": {"r²SCAN+rVV10": -0.65, "HSE06-D3(BJ)": -1.05, "rev-vdW-DF2": -0.62, "RPBE": 0.88, "r²SCAN+rVV10 on a finer k-mesh": -0.65}, "agreement": "The slab's 3 methods with dispersion agree on the sign, and span 0.43 eV, or 66% of r²SCAN+rVV10's value. RPBE, without dispersion, has the opposite sign to r²SCAN+rVV10.", "zero_point_term_to_add_eV": {"r²SCAN+rVV10": -0.09}}, {"quantity": "reverse barrier, for a part of the step, with further reactions", "definition": "The energy of the saddle less that of the path's end. It isn't that of the equation as written, since other bonds have changed too (in the path's end, H144–Cl156 parted).", "eV": {"r²SCAN+rVV10": 0.65, "HSE06-D3(BJ)": 0.6, "rev-vdW-DF2": 0.62, "RPBE": 0.71, "r²SCAN+rVV10 on a finer k-mesh": 0.65}, "agreement": "The slab's 3 methods with dispersion span 0.05 eV, or 8% of r²SCAN+rVV10's value.", "zero_point_term_to_add_eV": {"r²SCAN+rVV10": 0.02}}, {"quantity": "largest rise, with further reactions", "definition": "Each method's own largest rise from one state to a later one, between the reactants and the products, among the states that it calculated. In r²SCAN+rVV10 it's from the path's end to the products apart. It isn't that of the equation as written, since other bonds have changed too (in the path's end, H144–Cl156 parted).", "eV": {"r²SCAN+rVV10": 0.52, "HSE06-D3(BJ)": 0.47, "rev-vdW-DF2": 0.5, "RPBE": 0.88, "r²SCAN+rVV10 on a finer k-mesh": 0.52}, "agreement": "The slab's 3 methods with dispersion span 0.05 eV, or 10% of r²SCAN+rVV10's value.", "zero_point_term_to_add_eV": {"r²SCAN+rVV10": -0.04}}, {"quantity": "reaction energy", "definition": "The energy of the products apart less that of the reactants apart. It's negative where the step releases energy. The surface after was relaxed from this path's end, and may not be in its lowest form.", "eV": {"r²SCAN+rVV10": -0.78, "HSE06-D3(BJ)": -1.18, "rev-vdW-DF2": -0.74, "RPBE": -0.05, "r²SCAN+rVV10 on a finer k-mesh": -0.78}, "agreement": "The slab's 3 methods with dispersion agree on the sign, and span 0.44 eV, or 56% of r²SCAN+rVV10's value. RPBE, without dispersion, has the same sign as r²SCAN+rVV10.", "zero_point_term_to_add_eV": {"r²SCAN+rVV10": -0.15}}, {"quantity": "reaction energy before anything leaves, with further reactions", "definition": "The energy of the path's end less that of the reactants apart. It isn't that of the equation as written, since other bonds have changed too (in the path's end, H144–Cl156 parted).", "eV": {"r²SCAN+rVV10": -1.3, "HSE06-D3(BJ)": -1.65, "rev-vdW-DF2": -1.23, "RPBE": 0.17, "r²SCAN+rVV10 on a finer k-mesh": -1.3}, "agreement": "The slab's 3 methods with dispersion agree on the sign, and span 0.42 eV, or 32% of r²SCAN+rVV10's value. RPBE, without dispersion, has the opposite sign to r²SCAN+rVV10.", "zero_point_term_to_add_eV": {"r²SCAN+rVV10": -0.1}}, {"quantity": "desorption energy of what leaves, with further reactions", "definition": "The energy of the products apart less that of the path's end. It includes the surface's relaxation afterwards, and no barrier to it was searched for. It isn't that of the equation as written, since other bonds have changed too (in the path's end, H144–Cl156 parted).", "eV": {"r²SCAN+rVV10": 0.52, "HSE06-D3(BJ)": 0.47, "rev-vdW-DF2": 0.5, "RPBE": -0.23, "r²SCAN+rVV10 on a finer k-mesh": 0.52}, "agreement": "The slab's 3 methods with dispersion agree on the sign, and span 0.05 eV, or 10% of r²SCAN+rVV10's value. RPBE, without dispersion, has the opposite sign to r²SCAN+rVV10.", "zero_point_term_to_add_eV": {"r²SCAN+rVV10": -0.04}}], "rate_constants": {"about": "log₁₀ of rates in s⁻¹ over one saddle at one site, by harmonic transition-state theory. Each takes its method's energies, and r²SCAN+rVV10's quantum vibrations of the atoms that the zero-point terms cover, with those under 50 cm⁻¹ raised to that. The spread is that of the methods with dispersion. It isn't the whole error, since tunnelling, other paths, anharmonic motion and the other atoms' entropy are left out. None is given where a barrier is too low for the theory, or from a molecule that the method binds by under 3kT. They haven't been checked against measurements, and aren't rates of growth or etching.", "tables": [{"of": "From the path's start over the saddle. The molecule can desorb instead, so this doesn't rank gases by how readily they react. That saddle is only a later part's, and an earlier one may lie higher. Another stretch of the step rises by more than this barrier, so the whole step can be slower.", "rates": [{"celsius": 100, "log10_per_second": {"r²SCAN+rVV10": 10.5, "HSE06-D3(BJ)": 10.9, "rev-vdW-DF2": 10.3, "RPBE": null}, "spread_in_decades": 0.6}, {"celsius": 200, "log10_per_second": {"r²SCAN+rVV10": 11.0, "HSE06-D3(BJ)": 11.3, "rev-vdW-DF2": 10.9, "RPBE": null}, "spread_in_decades": 0.4}, {"celsius": 300, "log10_per_second": {"r²SCAN+rVV10": 11.3, "HSE06-D3(BJ)": 11.6, "rev-vdW-DF2": 11.2, "RPBE": null}, "spread_in_decades": 0.4}, {"celsius": 400, "log10_per_second": {"r²SCAN+rVV10": 11.6, "HSE06-D3(BJ)": 11.8, "rev-vdW-DF2": 11.5, "RPBE": null}, "spread_in_decades": 0.3}]}]}, "notes": ["A separate search over sites and conformers found no product of this equation alone that lies more than 0.05 eV below this path's.", "HSE06-D3(BJ)'s exact exchange is on VASP's coarser grid (PRECFOCK = Fast). "], "states": {"about": "All of these are r²SCAN+rVV10's, unless a key names another method. An atom's number is its place in the cell, and a bonded neighbour is any atom within about 1.3 times the sum of the covalent radii, which at a saddle can be a mere contact. Energies count from the surface before the step, with any arriving gas far away. An imaginary wavenumber is from DFT's curvature along a direction that the optimiser's model gave, so its size is roughly a lower limit. Stiff vibrations are the harmonic ones above 1300 cm⁻¹, of the atoms around the reacting bonds alone. A slab's gap and edges are those of the whole thin slab at its k-points, surface states and underside included, so they aren't the material's own. Where a molecule has no bound empty level, its LUMO is a state of its box. The dipole is the whole cell's, and is positive where its positive end is on top. Bader's charges are from VASP's smooth valence density, in basins that critic2 found, and in tests lay up to 0.23 e from those of our DFT code (about 6% of Si's, and 10% of H's). ", "in_order": [{"state": "the surface before the step", "is": "a minimum", "lengths_Å": {"O124–H144": 0.96, "H151–O124": 2.08, "O128–H151": 0.97}, "stiff_vibrations_per_cm": [3583, 3870], "bonded_neighbours_Å": {"O124": "H144 0.96, Al110 1.82, Al103 1.93", "O128": "H151 0.97, Al109 1.82, Al100 1.92", "H144": "O124 0.96", "H151": "O128 0.97"}, "bader_charges_e": {"O124": -1.47, "O128": -1.53, "H144": 0.63, "H151": 0.68}, "gap_eV": {"r²SCAN+rVV10": 4.97, "HSE06-D3(BJ)": 5.65}, "band_edges_from_the_vacuum_eV": {"r²SCAN+rVV10": {"highest_filled": -5.57, "lowest_empty": -0.6}, "HSE06-D3(BJ)": {"highest_filled": -6.32, "lowest_empty": -0.67}}, "dipole_e_Å": 0.85}, {"state": "the arriving gas", "is": "a molecule of WCl₆", "lengths_Å": {"W155–Cl156": 2.29}, "bonded_neighbours_Å": {"W155": "Cl158 2.29, Cl159 2.29, Cl160 2.29, Cl161 2.29, Cl156 2.29, Cl157 2.29", "Cl156": "W155 2.29"}, "bader_charges_e": {"W155": 2.51, "Cl156": -0.42}, "homo_lumo_gap_eV": {"r²SCAN+rVV10": 2.4, "HSE06-D3(BJ)": 3.19}}, {"state": "the path's start", "is": "a minimum", "energy_eV": -0.89, "lengths_Å": {"H144–Cl156": 1.93, "W155–O128": 1.79, "O124–H144": 1.01, "H151–O124": 1.03, "W155–Cl156": 2.53, "O128–H151": 2.66}, "stiff_vibrations_per_cm": [1665, 2571, 2975], "bonded_neighbours_Å": {"O124": "H144 1.01, H151 1.03, Al110 1.93, Al103 2.06", "O128": "W155 1.79, Al109 2.12", "H144": "O124 1.01", "H151": "O124 1.03", "W155": "O128 1.79, Cl157 2.31, Cl158 2.43, Cl160 2.45, Cl161 2.48, Cl159 2.48, Cl156 2.53", "Cl156": "W155 2.53"}, "bader_charges_e": {"O124": -1.47, "O128": -1.05, "H144": 0.68, "H151": 0.69, "W155": 2.56, "Cl156": -0.55, "sum over the atoms from the gas": -0.59}, "gap_eV": {"r²SCAN+rVV10": 1.86, "HSE06-D3(BJ)": 2.83}, "dipole_e_Å": -0.98, "other_bonds_since_the_reactants": "Al100–O128 parted"}, {"state": "the saddle", "is": "a saddle", "energy_eV": -0.65, "lengths_Å": {"H144–Cl156": 1.62, "W155–O128": 1.76, "O124–H144": 1.14, "H151–O124": 1.0, "W155–Cl156": 3.29, "O128–H151": 2.65}, "angles_deg": {"O124–H144–Cl156": 170, "W155–Cl156–H144": 94, "Cl156–W155–O128": 84, "H151–O128–W155": 120}, "stiff_vibrations_per_cm": [1339, 1605, 3085], "bonded_neighbours_Å": {"O124": "H151 1.00, H144 1.14, Al110 1.88, Al103 2.00", "O128": "W155 1.76, Al109 2.30", "H144": "O124 1.14, Cl156 1.62", "H151": "O124 1.00", "W155": "O128 1.76, Cl157 2.31, Cl158 2.38, Cl161 2.39, Cl160 2.40, Cl159 2.40", "Cl156": "H144 1.62"}, "bader_charges_e": {"O124": -1.46, "O128": -0.99, "H144": 0.59, "H151": 0.69, "W155": 2.56, "Cl156": -0.62}, "gap_eV": {"r²SCAN+rVV10": 1.65, "HSE06-D3(BJ)": 2.51}, "dipole_e_Å": -0.89, "other_bonds_since_the_reactants": "Al100–O128 and Al109–O128 parted"}, {"state": "the path's end", "is": "a minimum", "energy_eV": -1.3, "lengths_Å": {"H144–Cl156": 1.61, "W155–O128": 1.77, "O124–H144": 1.17, "H151–O124": 0.99, "W155–Cl156": 4.49, "O128–H151": 2.7}, "stiff_vibrations_per_cm": [1498, 3231], "bonded_neighbours_Å": {"O124": "H151 0.99, H144 1.17, Al110 1.89, Al103 2.03", "O128": "W155 1.77, Al109 2.24", "H144": "O124 1.17, Cl156 1.61", "H151": "O124 0.99", "W155": "O128 1.77, Cl159 2.30, Cl161 2.31, Cl157 2.35, Cl158 2.36, Cl160 2.37", "Cl156": "H144 1.61"}, "bader_charges_e": {"O124": -1.45, "O128": -1.0, "H144": 0.57, "H151": 0.7, "W155": 2.6, "Cl156": -0.63}, "gap_eV": {"r²SCAN+rVV10": 1.27, "HSE06-D3(BJ)": 2.02}, "dipole_e_Å": -0.85, "other_bonds_since_the_reactants": "Al100–O128 and Al109–O128 parted"}, {"state": "the surface after the step", "is": "a minimum", "lengths_Å": {"W155–O128": 1.75, "H151–O124": 0.97, "O128–H151": 2.66}, "stiff_vibrations_per_cm": [3625], "bonded_neighbours_Å": {"O124": "H151 0.97, Al110 1.80, Al103 1.88", "O128": "W155 1.75, Al109 2.37", "H151": "O124 0.97", "W155": "O128 1.75, Cl159 2.31, Cl161 2.33, Cl158 2.35, Cl157 2.36, Cl160 2.37"}, "bader_charges_e": {"O124": -1.52, "O128": -0.94, "H151": 0.68, "W155": 2.62}, "gap_eV": {"r²SCAN+rVV10": 1.47, "HSE06-D3(BJ)": 2.5}, "band_edges_from_the_vacuum_eV": {"r²SCAN+rVV10": {"highest_filled": -7.27, "lowest_empty": -5.8}, "HSE06-D3(BJ)": {"highest_filled": -8.06, "lowest_empty": -5.56}}, "dipole_e_Å": -0.45, "other_bonds_since_the_reactants": "Al100–O128 and Al109–O128 parted"}, {"state": "the leaving gas", "is": "a molecule of HCl", "lengths_Å": {"H144–Cl156": 1.28}, "stiff_vibrations_per_cm": [2971], "bonded_neighbours_Å": {"H144": "Cl156 1.28", "Cl156": "H144 1.28"}, "bader_charges_e": {"H144": 0.3, "Cl156": -0.3}, "homo_lumo_gap_eV": {"r²SCAN+rVV10": 7.8, "HSE06-D3(BJ)": 8.31}}]}, "structures": {"about": "Positions in Å of the reacting groups and the atoms that hold them, with the vacuum along +z. The slab is periodic in its plane, so two bonded atoms may be printed a cell apart. The minima and saddles are r²SCAN+rVV10's.", "the path's start": "Al103 5.46 8.33 11.33; Al109 3.59 3.07 11.78; Al110 2.70 7.75 11.68; O124 4.30 7.18 12.57; O128 3.27 4.29 13.48; H144 4.25 7.26 13.58; H151 4.76 6.26 12.49; W155 3.21 4.28 15.26; Cl156 4.08 6.65 15.40; Cl157 3.24 4.34 17.57; Cl158 1.18 2.93 15.34; Cl159 1.27 5.82 15.35; Cl160 3.88 1.92 15.35; Cl161 5.68 4.18 15.37", "the saddle": "Al103 5.45 8.32 11.35; Al109 3.60 3.04 11.73; Al110 2.71 7.76 11.69; O124 4.29 7.24 12.57; O128 3.27 4.35 13.59; H144 4.29 7.37 13.70; H151 4.67 6.32 12.50; W155 3.17 4.18 15.34; Cl156 4.25 7.29 15.32; Cl157 3.29 4.59 17.61; Cl158 1.18 2.88 15.45; Cl159 1.41 5.82 15.40; Cl160 3.90 1.90 15.44; Cl161 5.55 4.35 15.45", "the path's end": "Al103 5.45 8.34 11.36; Al109 3.60 3.04 11.73; Al110 2.71 7.76 11.71; O124 4.28 7.31 12.66; O128 3.27 4.26 13.59; H144 4.43 7.74 13.74; H151 4.66 6.39 12.67; W155 3.20 4.20 15.36; Cl156 4.68 8.44 15.17; Cl157 3.14 4.03 17.70; Cl158 1.06 3.20 15.37; Cl159 2.22 6.27 15.57; Cl160 4.08 2.00 15.38; Cl161 5.33 5.07 15.61"}, "notes_on_the_results": {"doubts": ["At the path's start O128–H151 parted already. No saddle was located for that, and one may lie higher.", "By the path's end, H144–Cl156 parted too. The equation doesn't show that, and the energies include it."]}, "run_times": ["search for the step's paths with the learned potential PET-MAD and D3(BJ) (161 atoms): 10,744 s on 16 vCPUs (AMD EPYC).", "first guesses at the step's saddles with the learned potential PET-MAD and D3(BJ) (161 atoms): 770 s on 16 vCPUs (AMD EPYC).", "searches for saddles and their ends with a learned potential, and not DFT, 3 runs (161 atoms): 32 to 506 s each on one shared H100.", "turning groups about their bonds, with no energies: 4 s on 4 vCPUs (AMD EPYC).", "relaxations with a learned potential, and not DFT, 2 runs (159 to 161 atoms): 33 to 51 s each on one shared H100.", "checks of the proposed structures with the learned potential PET-MAD and D3(BJ), 2 runs (161 atoms): 127 to 697 s each on 8 vCPUs (AMD EPYC, Intel Xeon).", "r²SCAN+rVV10 relaxation in VASP, with the learned potential PET-MAD choosing the steps, 10 runs (154 to 161 atoms): 634 to 4,277 s each on 32 vCPUs (AMD EPYC, Intel Xeon).", "r²SCAN+rVV10 single point in VASP, after a rough start in RPBE, 18 runs (154 to 161 atoms): 253 to 9,652 s each on 32 vCPUs (AMD EPYC, Intel Xeon).", "r²SCAN+rVV10 relaxation of a molecule in VASP, with the learned potential PET-MAD choosing the steps, 2 runs (2 to 7 atoms): 63 to 175 s each on 8 vCPUs (AMD EPYC).", "r²SCAN+rVV10 single point of a molecule in VASP, after a rough start in RPBE, 4 runs (2 to 7 atoms): 48 to 520 s each on 8 vCPUs (AMD EPYC, Intel Xeon).", "r²SCAN+rVV10 search for saddles and their ends in VASP, with the learned potential PET-MAD choosing the steps, 3 runs (161 atoms): 2,203 to 16,585 s each on 32 vCPUs (AMD EPYC, Intel Xeon).", "search for the lowest product with the learned potential PET-MAD and D3(BJ) (161 atoms): 490 s on 16 vCPUs (Intel Xeon).", "relaxations with the learned potential PET-MAD and D3(BJ) (159 atoms): 267 s on 16 vCPUs (AMD EPYC).", "rev-vdW-DF2 single point of a molecule in VASP, after a rough start in RPBE, 2 runs (2 to 7 atoms): 69 to 458 s each on 8 vCPUs (AMD EPYC, Intel Xeon).", "RPBE single point of a molecule in VASP, after a rough start in RPBE, 2 runs (2 to 7 atoms): 23 to 229 s each on 8 vCPUs (AMD EPYC, Intel Xeon).", "HSE06-D3(BJ) single point of a molecule in VASP, after a rough start in RPBE, 2 runs (2 to 7 atoms): 25 to 1,141 s each on 8 vCPUs (Intel Xeon).", "rev-vdW-DF2 single point in VASP, after a rough start in RPBE, 5 runs (154 to 161 atoms): 347 to 1,095 s each on 16 vCPUs (AMD EPYC).", "RPBE single point in VASP, after a rough start in RPBE, 5 runs (154 to 161 atoms): 199 to 608 s each on 16 vCPUs (AMD EPYC, Intel Xeon).", "HSE06-D3(BJ) single point in VASP, after a rough start in RPBE, 5 runs (154 to 161 atoms): 695 to 11,731 s each on 32 vCPUs (AMD EPYC, Intel Xeon).", "r²SCAN+rVV10 force constants by finite differences in VASP, 5 runs (154 to 161 atoms): 5,990 to 10,875 s each on 32 vCPUs (AMD EPYC, Intel Xeon).", "r²SCAN+rVV10 force constants by finite differences in VASP, 2 runs (2 to 7 atoms): 319 to 2,615 s each on 8 vCPUs (AMD EPYC, Intel Xeon)."]}